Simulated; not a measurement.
{"formula": "C12H12Cl4N2Pt", "space_group": "P-1", "property": "relaxed structure and formation energy", "method": {"name": "r²SCAN+rVV10", "program": "dft", "known_error": "On molecular and organic crystals with hydrogen in our tests, none with a Hubbard U, it put 14 formation energies 0.1 eV per atom below their measured enthalpies, and made volumes 5% too small, on average. Its competing phases and elements may have used any of our builds. Put on one zero, their energies agreed within 0.13 meV per atom in nine of ten, but about one magnetic run in fifty ended in another state."}, "notes": ["The values with spin–orbit coupling rest on a further run, with no atom moved. All the others leave it out.", "The hull is built from a list of measured and predicted phases of these elements, in the same method. Most of those were relaxed by a learned potential and then loosely by DFT, which in a few left the potential's cell as it was.", "In our tests the cohesive energies of 22 transition metals missed by 0.4 eV per atom on average, and a compound carries its elements' errors in proportion.", "The formation energy leaves out zero-point energy, which matters with so much hydrogen, and in our tests those of compounds rich in N–H bonds lay 0.06 to 0.19 eV per atom below their measured enthalpies.", "The cohesive energy is relative to free atoms, and not to free molecules.", "An organic compound can lie far above the hull and still keep, since its bonds change only over high barriers.", "The groups are judged by their atoms' distances, and leave out bonds to metals.", "A label such as H1 counts that element's sites, in the structure's order.", "The formation energy is relative to N₂ molecules, H₂ molecules, fcc Pt, graphite and Cl₂ molecules.", "Our list of phases has no other structure of this formula, so none was compared.", "With spin–orbit coupling a gap in r²SCAN+rVV10 is usually too narrow, so it needn't be nearer the real one than the gap without."], "caution": "Some of these results are doubtful; see the notes after them.", "values": {"formation_energy_eV_per_atom": -0.197, "energy_above_hull_meV_per_atom": 188, "cohesive_energy_eV_per_atom": 4.76, "band_gap_eV": 1.07, "gap_is_direct": false, "least_direct_gap_eV": 1.09, "density_g_per_cm3": 2.47, "volume_Å3_per_atom": 11.3, "magnetic_order": "none", "formation_energy_with_spin_orbit_eV_per_atom": -0.196, "band_gap_with_spin_orbit_eV": 0.81, "least_direct_gap_with_spin_orbit_eV": 0.84, "covalent_groups_of_non_metals_per_formula_unit": {"C12H12N2": 1}, "dimensions_of_bonding": 0, "is_polar": false, "nearest_neighbours_Å": {"N–H": 1.03, "H–C": 1.08, "C–C": 1.35, "H–Cl": 2.29, "Pt–Cl": 2.31}, "neighbours": {"N": "1 H at 1.03 Å and 2 C at 1.34 Å (C–N–C 122°)", "H1, H2, H3, H4 and H6": "1 C at 1.08 to 1.09 Å", "H5": "1 N at 1.03 Å, facing 1 Cl at 2.29 Å (N–H···Cl 147°)", "Pt": "4 Cl (2 at 2.31 and 2 at 2.32 Å) [PtCl₄ square]", "C1, C2 and C6": "1 H at 1.08 to 1.09 Å and 2 C at 1.35 to 1.45 Å (C–C–C 120 to 125°)", "C3 and C5": "1 H at 1.08 Å, 1 N at 1.34 Å and 1 C at 1.37 Å (N–C–C 120°)", "C4": "3 C (2 at 1.40 and 1 at 1.45 Å)", "Cl1": "1 Pt at 2.31 Å", "Cl2": "1 H at 2.29 Å (bonded to another atom) and 1 Pt at 2.32 Å"}, "lowest_mixture_of_other_formulas": [{"formula": "C", "share_of_atoms": 0.355}, {"formula": "(NH4)2PtCl6", "space_group": "P2_1/c", "share_of_atoms": 0.274, "formation_energy_eV_per_atom": -0.754, "structure_is_by_analogy": true}, {"formula": "NH4Cl", "space_group": "P-43m", "share_of_atoms": 0.194, "formation_energy_eV_per_atom": -0.706, "structure_is_from": "the Materials Project"}, {"formula": "CH4", "space_group": "I-43m", "share_of_atoms": 0.161, "formation_energy_eV_per_atom": -0.258, "structure_is_from": "the Materials Project"}, {"formula": "Pt", "share_of_atoms": 0.016}], "energy_above_that_mixture_meV_per_atom": 188}, "measured": ["Measured at 173 K: a = 6.811 Å, b = 7.710 Å, c = 7.830 Å, α = 96.32°, β = 110.10° and γ = 105.81° (Adams et al., Crystal Growth & Design, 2006; COD 4504595). The relaxed volume is 3.2% smaller. In the measured cell, the relaxed fractional coordinates put every atom but H within 0.05 Å of its measured place, and every H within 0.20 Å. A measured place of H is often rough, above all where it was found with X-rays, which hardly see H and put it too near the atom that it is bonded to.", "Measured: volume 11.68 Å³/atom (173 K, diffraction)."], "structure": {"cell": {"a": 6.77, "b": 7.532, "c": 7.793, "alpha": 97.24, "beta": 110.62, "gamma": 104.28}, "sites": [["N", "2i", 0.2638, 0.7645, 0.7551], ["H", "2i", 0.0839, 0.5786, 0.1656], ["H", "2i", 0.2077, 0.2454, 0.5811], ["H", "2i", 0.1996, 0.9134, 0.5476], ["H", "2i", 0.3202, 0.6054, 0.953], ["H", "2i", 0.4314, 0.8352, 0.8041], ["H", "2i", 0.4531, 0.6419, 0.377], ["Pt", "1a", 0, 0, 0], ["C", "2i", 0.0293, 0.4654, 0.2277], ["C", "2i", 0.1004, 0.2812, 0.4598], ["C", "2i", 0.1242, 0.8091, 0.6087], ["C", "2i", 0.1827, 0.421, 0.377], ["C", "2i", 0.1934, 0.6317, 0.8381], ["C", "2i", 0.4167, 0.5225, 0.4385], ["Cl", "2i", 0.2535, 0.2172, 0.9344], ["Cl", "2i", 0.2913, 0.9617, 0.2443]], "relaxed_in": "r²SCAN+rVV10", "before_relaxation": {"source": "a measured one from the Crystallography Open Database", "space_group": "P-1", "cell": {"a": 6.811, "b": 7.71, "c": 7.83, "alpha": 96.32, "beta": 110.1, "gamma": 105.81}, "sites": [["N", "2i", 0.2666, 0.7638, 0.7572], ["H", "2i", 0.0859, 0.5645, 0.1781], ["H", "2i", 0.1905, 0.2438, 0.5564], ["H", "2i", 0.1914, 0.9077, 0.5599], ["H", "2i", 0.2907, 0.5968, 0.9329], ["H", "2i", 0.41, 0.824, 0.8025], ["H", "2i", 0.4613, 0.6289, 0.393], ["Pt", "1a", 0, 0, 0], ["C", "2i", 0.0327, 0.4669, 0.232], ["C", "2i", 0.0941, 0.2778, 0.456], ["C", "2i", 0.1314, 0.8123, 0.6131], ["C", "2i", 0.1812, 0.42, 0.3775], ["C", "2i", 0.1901, 0.6281, 0.833], ["C", "2i", 0.4195, 0.5228, 0.4405], ["Cl", "2i", 0.2561, 0.22, 0.937], ["Cl", "2i", 0.2862, 0.9583, 0.2386]]}}, "notes_on_the_results": {"notes": ["DFT reaches this structure both by itself and after a learned potential has taken the relaxation's first steps. No distortion of lower symmetry was looked for, except any that an order of spins or orbitals brings, so the crystal may be unstable against one.", "The strongest bonds, judged by their lengths, form separate C₁₂H₁₂N₂ and PtCl₄ groups, and the shortest contact between those is H–Cl at 2.29 Å. Between atoms other than H it is N–Cl at 3.20 Å.", "No moments survive from a start with parallel spins.", "Holding a net 2 μB per Pt in place of 0 costs 1.9 eV with no atom moved, so that wasn't relaxed.", "The band gap is indirect, from a point near k = (0.5, 0.2, −0.2) to Γ. The least direct gap lies at Γ. Here k is in the reciprocal axes of the conventional cell.", "In our tests on crystals of molecules, so narrow a gap in r²SCAN+rVV10 was typically 25 to 40% narrower than HSE06's."]}, "run_times": {"relaxation_and_ground_state": ["The learned potential PET-MAD, first guess at the structure, which DFT may not use (31 atoms): 20 s on 4 vCPUs (AMD EPYC).", "r²SCAN+rVV10 single point, 4 runs (31 atoms): from 8 s (3×3×3 k-mesh) to 36 s (120 k-points, spin-polarised) on 16 vCPUs (AMD EPYC), summing to 69 s.", "r²SCAN+rVV10 relaxation, 4 runs (31 atoms): from 15 s (36 k-points, 6 steps) to 31 s (60 k-points, 11 steps) on 16 vCPUs (AMD EPYC), summing to 81 s.", "r²SCAN+rVV10 single point with band energies, 2 runs (31 atoms, 36 k-points): 10 s (bands at 37 k-points) and 11 s (bands at 144 k-points) on 16 vCPUs (AMD EPYC).", "r²SCAN+rVV10+SOC single point with band energies, 2 runs (31 atoms, 3×3×3 k-mesh): 16 s (bands at 14 k-points) and 18 s (with a search for the band edges over many further k-points) on 16 vCPUs (AMD EPYC).", "Together these used 56 vCPU-minutes."]}}